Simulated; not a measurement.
{"formula": "Ni2SnP", "space_group": "Pnma", "property": "surface energy and work function", "of": {"face": "(1 0 0)", "termination": "Sn, with Ni at 1.20 Å beneath it as cut"}, "method": {"name": "r²SCAN on a slab", "program": "dft", "known_error": "In our r²SCAN tests, work functions were 0.2 eV too low on average and up to 0.7 (37 faces of 16 crystals), and five elements' mean surface energies within 21% of measurement; compounds' are untested."}, "notes": ["The slab has no spin, so any moment that Ni would take up at the face is left out.", "The surface stress is rough: in our test on one face of a metal, it went from 0.8 to 1.9 N/m with the mesh and the thickness.", "The cut breaks 22.3 Ni–Sn (2.57 to 3.10 Å) and 22.3 Sn–Sn (3.29 Å) bonds per nm², for the two new faces together.", "The slab is bare and stoichiometric. A learned potential (PET-OMat) chose its cut and starting positions, from which r²SCAN relaxed it. A reconstruction may have been missed, and no other thickness was tried.", "The values leave out spin–orbit coupling."], "values": {"surface_energy_J_per_m2": 0.97, "work_function_eV": 4.53, "tensile_surface_stress_averaged_over_directions_N_per_m": -0.2, "outer_atoms_move_out_from_slab_middle_A": {"Sn": -0.04}}, "structure": {"cell": {"a": 12.931, "b": 3.555, "c": 5.046}, "sites": [["Ni", "4c", 0.0795, 0.25, 0.014], ["Ni", "4c", 0.1133, 0.25, 0.5004], ["Sn", "4c", 0.2941, 0.25, 0.2892], ["P", "4c", 0.4577, 0.25, 0.7862]], "relaxed_in": "r²SCAN", "starting_structure": "a calculated one from the Materials Project", "slab": {"atoms": 16, "thickness_A": 12.9, "surface_cell": {"a": 3.56, "b": 5.05, "gamma": 90.0}}}, "ground_state": {"method": "r²SCAN", "program": "dft", "energy_above_hull_meV_per_atom": 0, "magnetic_order": "none"}, "run_times": {"this_property": ["The learned potential PET-OMat, first guess at the structure, which DFT may not use (16 atoms): 8 s on 4 vCPUs (Intel Xeon).", "The learned potential PET-OMat, screening and relaxations of candidate slabs, 3 runs (at most 112 atoms): from 69 s (1 face) to 5.0 min (13 faces) on 16 vCPUs, summing to 7.6 min.", "r²SCAN relaxation in a fixed cell (16 atoms, 88 k-points, cell with vacuum, 6 steps): 2.2 min on 4 vCPUs (Intel Xeon Platinum 8488C).", "r²SCAN relaxation in a fixed cell, 2 runs (48 atoms, 33 k-points, cell with vacuum): 71 s (6 steps) and 84 s (5 steps) on 16 vCPUs.", "r²SCAN single point, 2 runs (16 atoms): 86 s (176 k-points, cell with vacuum) and 2.1 min (1,056 k-points) on 4 vCPUs (Intel Xeon 6975P-C).", "r²SCAN single point, 4 runs: from 26 s (16 atoms, 1,040 k-points) to 1.9 min (48 atoms, 80 k-points, cell with vacuum) on 16 vCPUs (AMD EPYC), summing to 4.4 min.", "Together these used 4.3 vCPU-hours.", "These runs were for 3 cuts of its faces together."]}}